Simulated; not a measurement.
{"formula": "CaZrTeO6", "space_group": "P-31c", "property": "large polarons", "method": {"name": "r²SCAN, by Fröhlich's model and Feynman's solution of it, from the band masses, the Born charges and the vibrations at Γ", "program": "dft", "known_error": "In our tests on six simple semiconductors and halides, the electrons' coupling lay within 20% of the value that follows from measurements in five (listed by Devreese, arXiv:cond-mat/0004497) and was half of it in CuCl (whose measured phonon we took from memory), and holes, edges of d or f bands and compounds of Pb, Bi or Po weren't tested."}, "notes": ["Spin–orbit coupling is left out. Where an edge is made of the levels of Te, other than s levels, it can change that carrier's mass severalfold, and the other values change with the mass.", "Masses are in electron masses, at the polar phonons' energy from each band edge, and α is the Fröhlich coupling. The model leaves out short-range forces, which can trap a carrier whatever its α.", "Here k is in the reciprocal vectors of the cell that is given.", "The remaining notes are on the crystal's structure and ground state.", "The crystal lies 43 meV per atom above another structure of this formula, one from our own calculations in space group Pna2_1.", "The gap in r²SCAN is typically 20 to 30% too narrow, by our tests."], "values": {"electron_frohlich_coupling": 3.13, "electron_polaron_binding_meV": 207, "electron_polaron_mass_m_e": 2.2, "hole_frohlich_coupling": null, "hole_polaron_binding_meV": null, "hole_polaron_mass_m_e": null, "mean_longitudinal_polar_phonon_meV": 66}, "structure": {"cell": {"a": 5.378, "c": 9.818}, "sites": [["Ca", "2b", 0, 0, 0], ["Zr", "2c", "1/3", "2/3", 0.25], ["Te", "2d", "2/3", "1/3", 0.25], ["O", "12i", 0.0247, 0.3799, 0.6407]], "relaxed_in": "r²SCAN", "starting_structure": "a calculated one from the Alexandria database"}, "ground_state": {"method": "r²SCAN", "program": "dft", "energy_above_hull_meV_per_atom": 43, "magnetic_order": "none"}, "notes_on_the_results": {"notes": ["ε∞ is 3.56 and ε₀ is 12.1, and 1/ε∞ − 1/ε₀, as a mean over directions, is 0.200. The longitudinal polar modes that screen most lie between 26 and 90 meV. One mean stands for them only roughly.", "Electrons, at Γ: the conductivity mass is 1.0, and α uses ⟨√m⟩² = 1.0. Summed over the polar modes, α is 3.13, and with a mean phonon of 63 meV the length √(ħ/2mω) is 7.7 Å. The polaron is bound by 207 meV, and its mass is 2.2. With the band's anisotropy, the coupling adds to the polaron's mass, to first order, as α = 3.57 would in a round band. By direction and band, the masses run from about 0.60 to 4.6 or more, so one mass stands for them only roughly. The band is no ellipsoid, and by a rough estimate its warping could change the polaron's mass by a tenth to a fifth.", "Holes, at M: the conductivity mass is 7.9, and α uses ⟨√m⟩² = 6.6. Summed over the polar modes, α is 7.92, and with a mean phonon of 64 meV the length √(ħ/2mω) is 3.0 Å. The polaron is bound by 609 meV, and its mass is 290. With the band's anisotropy, the coupling adds to the polaron's mass, to first order, as α = 8.90 would in a round band. By direction and band, the masses run from about 2.6 to 22 or more, so one mass stands for them only roughly. The polaron's binding and mass are unsure, since so strongly coupled a carrier may well trap itself and hop, which a large polaron's model doesn't describe. Many carriers would lie further from the edge than the band was followed, so the conductivity mass and the polaron's mass are rough. None of these numbers for the holes counts as a value, since in some directions their band turns back short of the energy at which its mass is fitted, so that the fitted masses jump from one direction to the next, and since in r²SCAN another valley at a point near k = (0.47, −0.24, 0.39), or a flat stretch of the band, lies within 0.05 eV of their edge, and the model leaves that out.", "Each band within 0.12 eV of an edge is calculated out to 0.4 Å⁻¹ from it, and interpolated smoothly between the calculated directions. The conductivity mass is from the carriers' mean squared speed in those bands, by Boltzmann's weights. Their kT is set to two fifths of the phonons' energy, so that a parabolic band's current would be carried at that energy.", "For the coupling and the range of masses, a band is taken as a parabola in each direction, which understates α and the polaron's mass where it flattens further out. Where it doesn't reach the phonons' energy, the parabola is fitted where it comes nearest to that, and is rough. In the coupling, a split-off band counts by its Boltzmann factor at 300 K, or is left out if it's over 0.04 eV away and flat in some direction. A polaron's mass is the conductivity mass times the factor that Feynman's whole solution gives for the ellipsoid that best fits its band."]}, "run_times": {"this_property": ["r²SCAN DFPT Γ-point phonons, permittivity and Born charges with their ground state (18 atoms, 48 k-points, further k-points of its own for the field's response): 37 s on 16 vCPUs (AMD EPYC).", "r²SCAN single point with band energies, 2 runs (18 atoms, 48 k-points): 11 s (bands at 56 k-points) and 12 s (bands at 98 k-points) on 16 vCPUs (AMD EPYC).", "r²SCAN single point with band energies, 2 runs (18 atoms, 48 k-points, bands at 15 k-points): 12 s each on 4 vCPUs (Intel Xeon).", "Together these used 18 vCPU-minutes."]}}